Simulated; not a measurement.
{"formula": "Cs3BaPb2Cl9", "space_group": "P-3m1", "property": "effective masses", "method": {"name": "r²SCAN+rVV10 without spin–orbit coupling or phonons, as the bare bands' conductivity masses, averaged over each edge's carriers at 300 K", "program": "The DFT code and BoltzTraP2 26.3.1", "known_error": "Without spin–orbit coupling, masses in compounds of Tl, Pb, Bi, Po or At can be far off, and in our tests on two lead chalcogenides were about four times the measured ones or more."}, "notes": ["A carrier's mass is the harmonic mean over directions.", "The distance to the next band is the least at one k-point, among the states within 0.1 eV of the edge.", "Spin–orbit coupling on its heavy atoms can change the masses markedly.", "The remaining notes are on the crystal's structure and ground state.", "Without spin–orbit coupling, the gap in r²SCAN+rVV10 of a halide of Tl or Pb is typically about 10% too narrow.", "With spin–orbit coupling a gap in r²SCAN+rVV10 is usually too narrow, so it needn't be nearer the real one than the gap without."], "structure": {"cell": {"a": 7.955, "c": 10.396}, "sites": [["Cs", "1a", 0, 0, 0], ["Cs", "2d", "1/3", "2/3", 0.2718], ["Ba", "1b", 0, 0, 0.5], ["Pb", "2d", "1/3", "2/3", 0.8351], ["Cl", "3e", 0.5, 0, 0], ["Cl", "6i", 0.1628, 0.8372, 0.6892]], "relaxed_in": "r²SCAN+rVV10", "starting_structure": "a calculated one from the Alexandria database"}, "values": {"electron_mass_mₑ": 0.64, "electron_masses_by_direction_mₑ": {"in the ab plane": 0.55, "along c": 0.9}, "electron_density_of_states_mass_mₑ": 0.59, "effective_density_of_conduction_states_at_300_K_per_cm3": 1.1e+19, "conduction_bottom_at": "Γ", "distance_to_the_next_conduction_band_eV": 0.13, "hole_mass_mₑ": 0.68, "hole_masses_by_direction_mₑ": {"in the ab plane": 0.68, "along c": 0.67}, "hole_density_of_states_mass_mₑ": 0.62, "effective_density_of_valence_states_at_300_K_per_cm3": 1.2e+19, "valence_top_at": "Γ", "distance_to_the_next_valence_band_eV": 1.36}, "ground_state": {"method": "r²SCAN+rVV10", "program": "dft", "energy_above_hull_meV_per_atom": 64, "magnetic_order": "none"}, "run_times": {"this_property": ["r²SCAN+rVV10 single point with band energies, 5 runs (15 atoms, 18 k-points): from 10 s (bands at 19 k-points) to 36 s (bands at 320 k-points) on 16 vCPUs (Intel Xeon), summing to 2.0 min.", "BoltzTraP2, band interpolation and Boltzmann transport (15 atoms, 4 bands, 154 irreducible k-points): 3 s on 4 vCPUs (Intel Xeon).", "Together these used 32 vCPU-minutes."]}}